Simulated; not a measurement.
{"material": "amorphous SiO₂/largely crystalline HfO₂ with an oxide layer of Hg", "family": "dipole layers between amorphous silica and largely crystalline hafnia", "design": {"dopant": "Hg", "codopant": null, "share": 50}, "added_cations_1e14_per_cm2": {"Hg": 7.26}, "method": "Learned potentials made this structure. NEP89 quenched the two films, and PET-MAD relaxed them, and then, with every mass set to 25 u, melted the middle of the stack at 5000 K, held it at 3200 K for 4.5 ps, cooled it to 1400 K in 9 ps and then to 100 K, and relaxed it. r²SCAN at 500 eV (PAW, Γ point, dipole correction) then relaxed it for up to 12 steps, towards 0.12 eV/Å. Atoms tagged 0 stayed where the potentials put them, and those tagged 2 moved as one body. The undoped stacks' and crystalline oxides' values were calculated beforehand in the DFT code, with the same PAW files. A threshold shift is the vacuum step of a blank, which is the same stack with a layer of HfO₂, less this stack's.", "check_against_measurements": "This method missed its check: for six elements, differences between mean shifts were 0.32 V off, where 0.25 was allowed and predicting no change gives 0.44. That supports a large change's direction, and not its size. The other quantities are unchecked. No measured shift was compared for Hg.", "limits": "There is no silicon channel, gate metal or fixed charge, and the layer was put at the interface by hand. The potentials have no explicit long-range electrostatics. PET-MAD's energies favour large dipoles more than r²SCAN's do, so it probably exaggerates differences between layers. The slab's free faces can set its gap. The melt's height is fixed by an assumed volume for each oxide, which the added thickness mostly repeats.", "note": "This is one small glass. Its step scatters from glass to glass by 0.6 to 1.2 V, depending on the layer, so only the mean of many is a prediction. A state's shares are as the DFT code divides it among the atoms, and another division would give other shares.", "zero_of_the_shifts": "The blank only adds HfO₂ to HfO₂, which should shift nothing, yet its vacuum step lies 0.26 ± 0.05 V from that of the stack with no layer, for an unknown cause. So the zero of these shifts is unsure by about that much, and those from the blank were mostly more negative than the measured ones.", "left_out_of_the_mean_because": "the gap was under 0.2 eV", "r2SCAN": {"vacuum_step_hafnia_less_silica_eV": -0.276, "slab_gap_eV": 0.069, "highest_filled_state_shares": {"Si": 0.0, "O": 0.95, "Hf": 0.04, "Hg": 0.01}, "lowest_empty_state_shares": {"Si": 0.0, "O": 0.77, "Hf": 0.04, "Hg": 0.19}, "threshold_shift_V": -1.417, "largest_force_left_eV_per_angstrom": 0.374, "dopants": {"Hg": {"effective_coordination_number": 3.42, "oxygen_bond_angstrom": 2.239, "share_of_its_oxygens_on_Si": 0.69, "share_of_its_oxygens_on_Hf": 0.35}}, "Si_O_Si_bridges": 41, "oxygens_on_one_Si": 14, "O_O_bonds": 0}, "structure_from_the_learned_potentials": {"cell_angstrom": [10.5, 10.5, 29.0], "elements": "Si O O O O O Si O O O O O Si Si O Si O O O Si O O O Si O Si Si Si O O Si Si O Si Si Si O O O Si Si O Si O O Si O O O O O Si O Si O O O O Si O Si O Si O O O O O O O O O O O O O O O Hf Hf O O O O O Hf Hf Hf Hf O O O O O O O Hf O Hf Hf O Hf O Hf Hf O O O O O Hf O O O O O O Hf O O O Hf O O Hf Hf O Hf O O Hf O Hf Hf O Hf O O O O O O Hf Hf Hg Hg Hg O O O O Hg O Hg Hg Hg O Hg O O", "tags": "1101111100111111100001001000011101100010000010000010101010100010111001111112221212212121112122112122222122211121121221121211111222122122111222111111111111111111", "positions_angstrom": [[0.756, 1.85, 11.426], [2.8, 6.083, 10.566], [5.498, 1.942, 7.734], [5.494, 8.163, 14.93], [10.289, 1.809, 10.127], [4.578, 8.627, 11.695], [1.907, 6.187, 9.235], [3.936, 2.965, 14.857], [8.62, 5.064, 6.635], [3.021, 6.167, 7.941], [1.962, 2.895, 11.072], [2.203, 8.079, 13.536], [5.785, 7.977, 10.791], [9.638, 5.567, 10.191], [5.928, 1.373, 13.778], [9.294, 3.706, 12.677], [9.2, 4.326, 11.179], [2.45, 4.68, 5.732], [6.457, 4.384, 7.963], [3.416, 8.642, 6.196], [3.221, 0.674, 7.374], [8.442, 5.813, 9.102], [1.993, 8.897, 6.991], [6.089, 3.212, 6.912], [7.507, 2.208, 15.756], [8.752, 9.887, 7.257], [2.376, 6.126, 6.426], [6.188, 8.374, 7.746], [5.011, 3.895, 5.909], [3.868, 1.587, 9.847], [4.256, 5.571, 11.14], [3.547, 2.625, 11.085], [9.232, 0.253, 5.957], [9.234, 5.219, 15.301], [9.347, 7.842, 16.729], [0.744, 7.982, 7.518], [3.233, 3.182, 7.727], [9.786, 8.64, 7.429], [1.175, 7.644, 9.05], [7.53, 5.58, 7.75], [8.826, 3.444, 6.536], [0.48, 1.343, 7.575], [0.002, 1.269, 6.015], [3.533, 9.895, 5.165], [0.593, 5.208, 9.417], [3.462, 3.5, 6.128], [7.404, 2.807, 6.064], [4.726, 8.61, 7.129], [8.807, 0.345, 8.576], [3.287, 2.171, 5.221], [7.935, 2.966, 13.177], [3.953, 1.818, 8.276], [8.376, 0.469, 14.065], [2.821, 0.724, 5.768], [4.331, 5.845, 12.699], [9.991, 2.781, 5.608], [5.418, 6.424, 10.398], [9.069, 2.975, 8.078], [7.392, 1.84, 14.221], [6.768, 6.92, 7.328], [9.789, 1.638, 8.635], [0.836, 6.633, 6.588], [4.324, 1.681, 13.981], [7.237, 9.408, 7.083], [9.813, 6.882, 11.11], [1.216, 0.37, 11.83], [4.379, 3.978, 10.83], [3.229, 7.18, 5.514], [1.272, 0.677, 5.254], [7.688, 4.92, 15.414], [10.417, 2.519, 12.645], [7.104, 7.988, 11.727], [3.393, 8.884, 20.135], [3.806, 8.104, 17.311], [0.724, 9.408, 19.468], [10.081, 5.382, 23.786], [2.024, 5.388, 23.825], [7.592, 3.64, 22.017], [5.69, 8.678, 16.853], [0.876, 0.133, 23.406], [10.34, 9.091, 16.434], [10.118, 3.632, 21.828], [2.025, 8.882, 23.825], [9.711, 4.845, 13.754], [4.825, 5.394, 23.767], [9.569, 0.116, 19.618], [3.456, 8.887, 22.29], [4.282, 3.513, 19.155], [3.898, 7.024, 19.19], [8.843, 2.986, 17.922], [4.827, 1.894, 23.768], [1.931, 6.859, 18.731], [10.118, 7.134, 21.829], [4.867, 7.139, 21.808], [2.901, 0.226, 17.72], [8.726, 1.899, 20.29], [8.709, 5.39, 22.313], [3.91, 1.783, 12.392], [8.708, 1.89, 22.312], [0.876, 7.135, 23.407], [7.594, 7.142, 22.017], [6.117, 0.142, 23.4], [4.826, 8.892, 23.764], [0.447, 3.042, 17.985], [0.877, 3.634, 23.407], [2.338, 0.134, 22.007], [4.866, 3.637, 21.812], [2.508, 3.297, 17.834], [8.614, 8.804, 20.176], [6.369, 2.952, 19.26], [6.118, 3.641, 23.4], [9.687, 7.13, 18.182], [3.395, 1.881, 20.125], [7.266, 5.392, 23.83], [0.661, 1.432, 19.139], [2.34, 3.637, 22.01], [10.081, 8.89, 23.784], [7.709, 7.215, 19.141], [8.356, 0.324, 18.081], [2.027, 1.884, 23.825], [4.56, 5.295, 17.997], [6.118, 7.142, 23.397], [0.314, 4.606, 19.226], [7.324, 5.382, 18.499], [6.936, 1.656, 17.597], [3.205, 1.796, 16.494], [3.468, 6.076, 15.383], [3.457, 1.887, 22.293], [7.268, 1.893, 23.835], [7.59, 0.144, 22.018], [8.163, 3.808, 19.571], [7.265, 8.893, 23.831], [3.456, 5.389, 22.292], [2.356, 0.098, 19.594], [2.337, 7.137, 22.005], [8.708, 8.893, 22.311], [8.786, 5.708, 20.295], [5.837, 7.802, 18.805], [3.592, 5.264, 20.199], [4.865, 0.14, 21.811], [10.085, 1.884, 23.781], [10.116, 0.13, 21.826], [0.321, 6.495, 19.734], [3.983, 7.283, 13.997], [6.942, 1.242, 10.655], [0.74, 7.373, 12.393], [1.794, 5.21, 15.904], [7.759, 8.068, 17.066], [9.558, 6.824, 15.48], [3.583, 0.508, 14.802], [10.394, 4.5, 16.264], [6.009, 5.1, 16.575], [6.079, 8.669, 9.338], [1.851, 8.683, 16.926], [2.931, 9.82, 11.693], [7.671, 9.493, 12.85], [5.903, 0.049, 16.984], [10.098, 0.841, 15.34], [4.879, 2.405, 17.443], [1.049, 1.914, 16.245]]}, "structure_after_r2SCAN": {"cell_angstrom": [10.5, 10.5, 29.0], "elements": "Si O O O O O Si O O O O O Si Si O Si O O O Si O O O Si O Si Si Si O O Si Si O Si Si Si O O O Si Si O Si O O Si O O O O O Si O Si O O O O Si O Si O Si O O O O O O O O O O O O O O O Hf Hf O O O O O Hf Hf Hf Hf O O O O O O O Hf O Hf Hf O Hf O Hf Hf O O O O O Hf O O O O O O Hf O O O Hf O O Hf Hf O Hf O O Hf O Hf Hf O Hf O O O O O O Hf Hf Hg Hg Hg O O O O Hg O Hg Hg Hg O Hg O O", "tags": "1101111100111111100001001000011101100010000010000010101010100010111001111112221212212121112122112122222122211121121221121211111222122122111222111111111111111111", "positions_angstrom": [[0.761, 1.848, 11.418], [2.796, 6.049, 10.553], [5.498, 1.942, 7.734], [5.616, 8.433, 14.611], [10.292, 1.78, 10.129], [4.495, 8.506, 11.653], [1.907, 6.185, 9.218], [4.033, 3.029, 14.702], [8.62, 5.064, 6.635], [3.021, 6.167, 7.941], [1.952, 2.898, 11.038], [2.308, 7.825, 13.639], [5.775, 7.921, 10.756], [9.661, 5.573, 10.15], [5.943, 1.332, 13.663], [9.304, 3.73, 12.599], [9.233, 4.305, 11.092], [2.45, 4.68, 5.732], [6.457, 4.384, 7.963], [3.416, 8.642, 6.196], [3.221, 0.674, 7.374], [8.447, 5.848, 9.091], [1.993, 8.897, 6.991], [6.089, 3.212, 6.912], [7.371, 2.48, 15.587], [8.752, 9.887, 7.257], [2.376, 6.126, 6.426], [6.188, 8.374, 7.746], [5.011, 3.895, 5.909], [3.828, 1.531, 9.828], [4.282, 5.523, 11.028], [3.53, 2.61, 11.024], [9.232, 0.253, 5.957], [9.375, 5.452, 15.15], [9.355, 8.117, 16.406], [0.744, 7.982, 7.518], [3.233, 3.182, 7.727], [9.786, 8.64, 7.429], [1.187, 7.648, 9.05], [7.53, 5.58, 7.75], [8.826, 3.444, 6.536], [0.48, 1.343, 7.575], [0.002, 1.269, 6.015], [3.533, 9.895, 5.165], [0.596, 5.206, 9.356], [3.462, 3.5, 6.128], [7.404, 2.807, 6.064], [4.726, 8.61, 7.129], [8.807, 0.345, 8.576], [3.287, 2.171, 5.221], [7.922, 3.014, 13.05], [3.953, 1.818, 8.276], [8.366, 0.554, 14.068], [2.821, 0.724, 5.768], [4.455, 5.785, 12.584], [9.991, 2.781, 5.608], [5.403, 6.399, 10.256], [9.069, 2.975, 8.078], [7.372, 1.906, 14.109], [6.768, 6.92, 7.328], [9.789, 1.638, 8.635], [0.836, 6.633, 6.588], [4.359, 1.69, 13.883], [7.237, 9.408, 7.083], [9.882, 6.855, 11.112], [1.239, 0.374, 11.845], [4.379, 3.936, 10.704], [3.229, 7.18, 5.514], [1.272, 0.677, 5.254], [7.804, 5.168, 15.328], [10.43, 2.537, 12.634], [7.005, 7.906, 11.793], [3.335, 9.137, 19.824], [3.818, 8.275, 16.959], [0.673, 9.601, 19.236], [9.942, 5.649, 23.46], [1.885, 5.654, 23.499], [7.453, 3.906, 21.691], [5.682, 8.968, 16.544], [0.737, 0.399, 23.08], [10.36, 9.35, 16.116], [9.98, 3.898, 21.503], [1.886, 9.148, 23.5], [9.734, 4.9, 13.636], [4.687, 5.66, 23.441], [9.572, 0.382, 19.304], [3.318, 9.153, 21.965], [4.348, 3.724, 19.065], [3.879, 7.37, 18.954], [8.927, 3.256, 17.617], [4.688, 2.16, 23.443], [1.93, 7.115, 18.397], [9.979, 7.4, 21.503], [4.728, 7.405, 21.483], [2.875, 0.408, 17.476], [8.655, 2.137, 19.951], [8.57, 5.656, 21.987], [3.899, 1.768, 12.32], [8.57, 2.156, 21.987], [0.738, 7.401, 23.082], [7.455, 7.408, 21.692], [5.978, 0.408, 23.075], [4.687, 9.158, 23.439], [0.504, 3.372, 17.73], [0.739, 3.9, 23.082], [2.199, 0.4, 21.682], [4.727, 3.904, 21.487], [2.554, 3.652, 17.587], [8.513, 9.109, 19.841], [6.45, 3.323, 19.015], [5.98, 3.907, 23.074], [9.677, 7.442, 17.878], [3.327, 2.136, 19.833], [7.127, 5.658, 23.504], [0.651, 1.697, 18.857], [2.202, 3.904, 21.685], [9.942, 9.157, 23.459], [7.707, 7.595, 18.827], [8.405, 0.563, 17.734], [1.889, 2.15, 23.499], [4.72, 5.547, 17.933], [5.98, 7.408, 23.072], [0.209, 4.934, 18.997], [7.442, 5.656, 18.021], [6.935, 1.89, 17.415], [3.22, 2.016, 16.34], [4.157, 5.955, 15.305], [3.319, 2.153, 21.968], [7.13, 2.16, 23.509], [7.452, 0.41, 21.693], [8.302, 4.038, 19.29], [7.127, 9.159, 23.505], [3.318, 5.655, 21.967], [2.283, 0.35, 19.321], [2.199, 7.403, 21.68], [8.57, 9.159, 21.986], [8.588, 6.033, 19.908], [5.826, 8.083, 18.486], [3.505, 5.543, 19.86], [4.726, 0.406, 21.486], [9.947, 2.15, 23.456], [9.978, 0.397, 21.5], [0.331, 6.864, 19.431], [4.203, 7.279, 13.821], [6.925, 0.995, 10.709], [0.816, 7.242, 12.431], [2.247, 5.452, 15.939], [7.757, 8.362, 16.731], [9.583, 7.089, 15.166], [3.569, 0.578, 14.733], [10.633, 4.903, 16.094], [6.088, 5.416, 16.463], [6.087, 8.676, 9.344], [1.888, 8.932, 16.494], [2.912, 9.788, 11.668], [7.602, 9.467, 12.918], [5.882, 0.319, 16.75], [10.11, 1.097, 15.205], [4.865, 2.615, 17.365], [1.089, 2.208, 16.035]]}, "run_times": ["melt and quench of 2 cells with the learned potential PET-MAD, 64 runs (160 atoms): 2,447 to 7,797 s each on 4 vCPUs (AMD EPYC, Intel Xeon).", "r²SCAN relaxation, 121 runs (160 atoms): 114 to 1,939 s each on 16 vCPUs (AMD EPYC, Intel Xeon).", "HSE06 single point, 3 runs (160 atoms): 553 to 1,151 s each on 16 vCPUs (AMD EPYC, Intel Xeon)."]}